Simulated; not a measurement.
{"formula": "SrMg5Cu2", "space_group": "Immm", "property": "Bader charges", "method": {"name": "r²SCAN, with Bader's analysis of the density", "program": "our DFT code", "known_error": "In our tests on over 100 crystals, our DFT code's and VASP's mean charges of an element differed by 0.01 e in the median, and by about 0.3 e at most, in perchlorates, where our DFT code's match a calculation with all the electrons."}, "notes": ["A Bader charge is not an oxidation state: in a salt it's usually smaller, and in an alloy it also counts how the atoms share the space.", "Our own script averages the atoms' charges, and gives any maximum of the density on a bond between two like atoms of a non-metal or metalloid to those atoms.", "Electrons between the atoms, as in an electride, count as an atom's unless the density has a maximum there."], "values": {"mean_charges_e": {"Sr": 1.33, "Mg": 1.05, "Cu": -3.29}, "mean_basin_volumes_Å3": {"Sr": 22.2, "Mg": 12.8, "Cu": 47.5}}, "structure": {"cell": {"a": 4.29, "b": 8.14, "c": 10.368}, "sites": [["Sr", "2a", 0, 0, 0], ["Mg", "2d", 0.5, 0, 0.5], ["Mg", "8l", 0, 0.1856, 0.3374], ["Cu", "4j", 0.5, 0, 0.2482]], "relaxed_in": "r²SCAN", "starting_structure": "a calculated one from the Alexandria database"}, "ground_state": {"method": "r²SCAN", "program": "our DFT code", "energy_above_hull_meV_per_atom": 46, "magnetic_order": "none"}, "run_times": {"this_property": ["Our DFT code, r²SCAN single point with Bader charges (8 atoms, 540 k-points): 25 s on 4 vCPUs (AMD EPYC)."]}}